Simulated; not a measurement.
{"formula": "BaLaMn2O5", "space_group": "P4/mmm", "property": "altermagnetism and spin splitting", "method": {"name": "r²SCAN+U (U = 1.7 eV on Mn)", "program": "dft", "known_error": "Its classing of a given order agreed with a second analysis for all 137 antiferromagnets in our tests, so it is as sure as the calculated order and structure."}, "notes": ["These values belong to the calculated collinear order, which may well not be the real one, and another order would have others.", "The remaining notes are on the crystal's structure and ground state.", "r²SCAN+U can choose the wrong magnetic order, or give one to a crystal that really has none."], "caution": "The crystal's structure or ground state is in some doubt; see the notes after the results.", "values": {"is_altermagnet": false, "largest_spin_moment_within_a_sphere_μB": 3.68}, "structure": {"cell": {"a": 4.002, "c": 7.776}, "sites": [["Ba", "1a", 0, 0, 0], ["La", "1b", 0, 0, 0.5], ["Mn", "2h", 0.5, 0.5, 0.2577], ["O", "1c", 0.5, 0.5, 0], ["O", "4i", 0, 0.5, 0.301]], "relaxed_in": "r²SCAN+U (U = 1.7 eV on Mn)", "starting_structure": "a calculated one from the Alexandria database"}, "ground_state": {"method": "r²SCAN+U", "program": "dft", "energy_above_hull_meV_per_atom": 0, "magnetic_order": "antiferromagnetic", "kind_of_order_is_decided_in_this_method": false}, "notes_on_the_results": {"notes": ["In the calculated order, spins are opposed in all of the Mn–Mn pairs at 3.77 Å and in 1/5 at 4.00 Å. The real crystal's pattern can be another.", "It isn't an altermagnet, since an inversion takes one spin's atoms to the other's, which makes the two spins' bands the same at every k-point. None of the orders that were searched is one.", "The remaining notes are on the crystal's structure and ground state.", "The crystal comes out as a metal with its U, which suits insulators: a U favours moments, and an order of charges or orbitals that would open a gap can be missed."]}}